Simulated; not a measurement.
{"material": "amorphous In₅₆W₁₇Al₁₅Si₁₂ oxide", "nominal_atomic_percent": {"Al": 5.33, "In": 19.89, "O": 64.48, "Si": 4.26, "W": 6.04}, "how_its_cells_were_made": "The learned potential PET-MAD-S 1.6 cooled 6 melts of about 99 atoms (starting temperature 3100 to 3500 K) at 68 to 76 K/ps, with its pressure corrected to DFT's, to 45% of their starting temperature, and then to 300 K in a few ps. VASP, in r²SCAN+rVV10 without spin, then relaxed each glass's atoms and volume at 0 K. Springs kept the hot anions from pairing. So fast a quench leaves more disorder than a real glass has, and the composition may really crystallise or unmix.", "cell": "Number 2 of 6. One cell's values scatter about the glass's.", "atoms_in_the_cell": {"Al": 5, "In": 19, "O": 62, "Si": 4, "W": 6}, "structure": {"method": "A learned potential's quench, last relaxed in r²SCAN+rVV10 by our DFT code.", "cubic_cell_side_angstrom": 10.936, "positions_angstrom": {"Al": [[6.45, 0.35, 3.7], [4.58, 1.27, 9.63], [7.66, 6.33, 3.4], [5.77, 0.8, 1.1], [3.01, 3.59, 5.09]], "In": [[1.92, 8.01, 5.87], [7.9, 2.93, 2.61], [4.94, 6.83, 6.29], [10.33, 7.37, 8.26], [4.06, 9.14, 3.52], [9.78, 1.0, 4.42], [5.14, 6.48, 0.72], [9.53, 3.41, 9.17], [3.36, 1.81, 2.37], [4.73, 10.57, 6.57], [10.57, 4.4, 3.26], [2.12, 5.68, 1.5], [3.67, 9.43, 0.38], [6.2, 8.99, 9.18], [0.91, 10.3, 8.54], [8.78, 10.49, 10.23], [2.12, 2.24, 8.22], [2.8, 7.17, 9.23], [0.61, 8.26, 0.23]], "O": [[1.2, 0.81, 7.03], [7.49, 9.02, 0.07], [10.04, 2.43, 2.67], [6.13, 5.75, 7.87], [0.76, 0.43, 4.44], [3.03, 6.88, 7.26], [5.33, 4.08, 0.09], [9.05, 1.37, 9.22], [6.26, 1.06, 6.65], [7.83, 7.98, 2.58], [6.36, 5.7, 2.29], [4.31, 1.7, 0.43], [2.81, 10.12, 5.65], [1.38, 4.36, 4.63], [7.7, 4.15, 10.0], [2.6, 3.64, 0.95], [10.08, 3.53, 5.5], [5.32, 10.66, 10.51], [0.52, 8.75, 7.19], [3.41, 5.52, 10.49], [6.22, 3.59, 3.68], [10.49, 3.31, 0.15], [0.97, 1.18, 10.0], [3.97, 5.85, 2.38], [9.07, 0.66, 6.43], [6.89, 10.51, 2.05], [4.29, 4.91, 5.37], [0.33, 3.5, 8.04], [6.13, 2.1, 9.31], [2.18, 9.29, 9.83], [8.58, 4.81, 3.05], [5.55, 10.14, 4.63], [3.66, 3.59, 3.44], [5.33, 8.71, 7.31], [9.86, 0.42, 0.88], [3.39, 10.48, 2.15], [3.64, 7.61, 4.73], [7.07, 2.15, 0.78], [7.82, 1.36, 3.97], [2.94, 1.75, 5.14], [10.33, 9.26, 9.65], [6.25, 6.26, 4.64], [2.3, 3.73, 6.74], [0.78, 6.75, 9.72], [7.46, 10.53, 8.58], [2.44, 7.77, 1.09], [5.36, 1.33, 2.76], [1.39, 1.43, 1.89], [0.27, 5.96, 2.16], [9.3, 9.82, 4.13], [3.71, 0.62, 8.25], [10.24, 8.66, 1.72], [0.2, 6.07, 6.57], [4.62, 7.9, 10.09], [9.17, 6.93, 4.31], [8.11, 3.0, 7.52], [6.92, 6.52, 10.54], [8.07, 7.65, 8.44], [5.38, 8.44, 1.73], [0.69, 8.25, 4.18], [9.29, 5.48, 8.59], [3.59, 3.01, 9.37]], "Si": [[3.69, 3.89, 10.72], [1.9, 0.56, 5.53], [6.55, 3.12, 10.48], [6.96, 8.93, 1.61]], "W": [[0.15, 1.69, 0.66], [7.5, 5.99, 8.96], [7.83, 1.24, 7.54], [5.11, 4.94, 3.63], [0.48, 4.33, 6.35], [9.99, 8.33, 3.49]]}}, "density": {"method": "The volume that VASP's r²SCAN+rVV10 gave after the learned potential's quench.", "known_error": "It was 4% from the measured density (root mean square) in 45 oxide glasses and dense films.", "g_per_cm3": 5.74}, "thermal_conductivity": {"method": "Calculated by the harmonic theory of Allen and Feldman, in r²SCAN+rVV10 without spin, by our plane-wave PAW DFT code. That relaxed the cell's atoms again at its volume, to 0.003 eV/Å, and found its force constants by perturbation theory, at 500 eV and Γ. They were interpolated to 4×4×4 wavevectors, with the long-ranged forces of the Born charges. A mode's diffusivity sums its couplings to the others by the heat flux, and we gave that sum's delta function a Gaussian's standard deviation of 1.2 meV, which is four spacings of the lower half of the modes. The modes have Bose–Einstein statistics, and the structure is frozen at every temperature. Anharmonicity, the long free paths of sound waves, any electrons' heat and a film's interfaces are left out.", "known_error": "It usually reads low, and it failed its check on films. For about 55 bulk oxide glasses at room temperature, it gave a median 0.8 of the measured value, and 0.65 to 1.1 for eight in ten. About a quarter of those were measured as diffusivities, which we multiplied by our own heat capacities. For 19 oxide and nitride films the median was 0.8 too, but that range was 0.5 to 1.6, and it predicted the changes between one laboratory's films no better than assuming none. In–Zn and In–Ga–Zn oxides read 0.45 to 0.75, and no oxide of Hf or Zr could be checked. Other temperatures are nearly unchecked, and the cold values can be much lower still, as Si₃N₄'s was at 100 K.", "cautions": ["Some of these results are doubtful; see the notes after them."], "at_300_k_w_per_m_k": 0.575, "along_x_y_and_z_at_300_k_w_per_m_k": [0.57, 0.603, 0.552], "by_temperature_w_per_m_k": {"100 K": 0.332, "150 K": 0.428, "200 K": 0.494, "250 K": 0.541, "300 K": 0.575, "400 K": 0.619, "500 K": 0.644, "600 K": 0.66}, "notes_on_the_results": {"cautions": ["In this cell, some interpolated modes away from Γ are imaginary, and are left out."]}}, "dielectric_response": {"method": "Perturbation theory in r²SCAN+rVV10 by our DFT code, on a shifted 2×2×2 mesh, with the ions' part from the harmonic modes at Γ. One soft mode can dominate that part in a cell.", "known_error": "These weren't themselves checked against measurements. In 356 oxide cells both constants were a median 2% above those of a method in VASP, whose static constant erred by about 25% against measured oxides. That one was 1.6 to 1.8 times too high for five of nine films with much La or Zr, and only 0.4 to 0.6 of the four highest measured constants, those of Nb₂O₅, SrTa₂O₆, LaLuO₃ and a bismuth borate.", "electronic_dielectric_constant": 3.62, "static_dielectric_constant": 12.8, "mean_born_charges_e": {"Al": 2.84, "In": 3.31, "O": -1.94, "Si": 3.31, "W": 5.01}}, "run_times": ["r²SCAN+rVV10 relaxation, perturbation theory with a field and Allen–Feldman sums in our DFT code (96 atoms): 609 s on 16 vCPUs (AMD EPYC)."]}